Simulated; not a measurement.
{"formula": "Ca2MgGa4Al3", "space_group": "P-4m2", "property": "orbital make-up of the electronic states", "method": {"name": "r²SCAN, with Löwdin's projections of the states", "program": "our DFT code", "known_error": "In our tests on 61 crystals, our DFT code and VASP agreed within 0.05 eV on a centre and 1 point on a share nine times in ten, but another choice of orbitals often changes a share by 10 to 60% of itself, and typically moves a centre by 0.1 eV, or by 0.3 for an early metal's d and 0.7 for a metal's p."}, "notes": ["Our DFT code projects the states on free atoms' orbitals, made orthogonal by Löwdin's method, and our own script averages over energy, so counts and shares are approximate.", "A shell's centre is the mean energy of the middle 80% of its filled states, over all its element's atoms, and its marks are the means around their 10% and 90% points. Its count includes its share of the bonds, so a formally empty shell has one too.", "Energies are from the Fermi level, and states are counted down to −17 eV. A shell may have gaps between its marks, so its centre is a mean and needn't be a level. Weight in a distant band can pull a mark far out, and the centre too.", "Densities of states are of both spins, and are converged to about 5%, except beside narrow peaks and in dips. Those at the Fermi level are averaged over about 0.1 eV, so beside a steep edge they take in its tail.", "The rest of the states lies in shells that aren't named, such as most elements' outer s, or in no orbital, as between the atoms. Most metals' empty p shells aren't projected on, so their neighbours' counts and shares take in part of that weight.", "The empty d shell of Ca is projected on for the shares, and not for the counts.", "The d shell of Ca is wide enough to take in part of the neighbours' states, so its weight at the Fermi level can be too high."], "values": {"filled_shells": {"Ga 4s": {"electrons_per_atom": 1.2, "centre_eV": -6.66, "lower_mark_eV": -9.4, "upper_mark_eV": -2.3}, "Ga 4p": {"electrons_per_atom": 2.7, "centre_eV": -2.86, "lower_mark_eV": -6.9, "upper_mark_eV": -0.7}, "Al 3p": {"electrons_per_atom": 2.3, "centre_eV": -3.52, "lower_mark_eV": -7.9, "upper_mark_eV": -1.0}}, "states_at_the_fermi_level_per_eV_per_atom": 0.19, "mean_states_per_eV_per_atom_in_ranges_from_the_fermi_level": {"−1.5 to 0 eV": 0.35, "−0.3 to 0 eV": 0.23, "0 to 0.3 eV": 0.22, "0 to 1.5 eV": 0.33}, "shares_at_the_fermi_level_percent": {"Ga 4p": 50, "Ca 3d": 18, "Al 3p": 17, "Ga 4s": 8, "the rest": 7}, "states_at_the_fermi_level_per_eV_per_atom_of_its_element": {"Ca 3d": 0.17, "Ga 4s": 0.04, "Ga 4p": 0.24, "Al 3p": 0.11}}, "structure": {"cell": {"a": 4.318, "c": 11.052}, "sites": [["Ca", "2g", 0, 0.5, 0.2599], ["Mg", "1a", 0, 0, 0], ["Ga", "1c", 0.5, 0.5, 0.5], ["Ga", "1d", 0, 0, 0.5], ["Ga", "2g", 0, 0.5, 0.8572], ["Al", "1b", 0.5, 0.5, 0], ["Al", "2g", 0, 0.5, 0.6329]], "relaxed_in": "r²SCAN", "starting_structure": "a calculated one from the Alexandria database"}, "ground_state": {"method": "r²SCAN", "program": "our DFT code", "energy_above_hull_meV_per_atom": 35, "magnetic_order": "none"}, "notes_on_the_results": {"notes": ["Within 1.5 eV of the Fermi level the density of states, per eV and atom and averaged over about 0.1 eV, is highest (0.54) at +1.00 eV. Within 1.5 eV of the Fermi level it is lowest (0.14) at +0.45 eV."]}, "run_times": {"this_property": ["Our DFT code, r²SCAN single point with density of states, 2 runs (10 atoms, 256 k-points, 1,350-point k-mesh for the density of states): 22 to 28 s each on 16 vCPUs (AMD EPYC).", "Of these, the runs added for the analysis of the shells (methods run: r²SCAN) used 7.5 vCPU-minutes.", "Of these, the runs added for the analysis of the Fermi level (methods run: r²SCAN) used 5.9 vCPU-minutes.", "A calculation may also rest on runs that weren't added for it."]}}